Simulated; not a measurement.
{"formula": "Mg2ZrRh4Ge", "space_group": "P4/mmm", "property": "electric field gradients and quadrupole couplings", "method": {"name": "r²SCAN", "program": "dft", "known_error": "In our tests on 74 crystals, 83 quadrupole couplings of various elements lay typically 10% from the measured ones, and within 25% four times in five, though small ones can be far off."}, "notes": ["The gradients are for atoms at rest. Vzz is the tensor's principal value of largest size. A coupling is the size of eQVzz/h, for the isotope's tabulated quadrupole moment Q (Stone, IAEA, INDC(NDS)-0833, 2021). A site's number counts its element's sites in the structure's order."], "caution": "Some of these results are doubtful; see the notes after them.", "values": {"sites": {"Mg1": {"Vzz_1e21_V_per_m2": -0.78, "asymmetry": 0.0, "Vzz_axis": "along c", "isotope": "25Mg", "quadrupole_coupling_size_MHz": 3.73, "highest_NQR_line_MHz": 1.12}, "Mg2": {"Vzz_1e21_V_per_m2": 0.9, "asymmetry": 0.0, "Vzz_axis": "along c", "isotope": "25Mg", "quadrupole_coupling_size_MHz": 4.35, "highest_NQR_line_MHz": 1.31}, "Zr": {"Vzz_1e21_V_per_m2": 1.74, "asymmetry": 0.0, "isotope": "91Zr", "quadrupole_coupling_size_MHz": 7.39, "highest_NQR_line_MHz": 2.22}, "Rh": {"Vzz_1e21_V_per_m2": -2.99, "asymmetry": 0.91}, "Ge": {"Vzz_1e21_V_per_m2": -0.01}}}, "structure": {"cell": {"a": 4.329, "c": 6.39}, "sites": [["Mg", "1a", 0, 0, 0], ["Mg", "1d", 0.5, 0.5, 0.5], ["Zr", "1b", 0, 0, 0.5], ["Rh", "4i", 0, 0.5, 0.2357], ["Ge", "1c", 0.5, 0.5, 0]], "relaxed_in": "r²SCAN", "starting_structure": "a calculated one from the Open Quantum Materials Database"}, "ground_state": {"method": "r²SCAN", "program": "dft", "energy_above_hull_meV_per_atom": 12, "magnetic_order": "none"}, "notes_on_the_results": {"notes": ["At Zr, Rh and Ge, a coarser mesh of k-points may change the gradient by up to a quarter, or by 0.04 × 10²¹ V/m² where it is small.", "At Ge the asymmetry comes out as 0.00, and 73Ge's coupling and highest NQR line as 0.07 and 0.012 MHz. Only Vzz is given as a value, and it shows only that the gradient is near zero, since in a metal so small a one may be mostly the k-mesh's noise.", "Where the asymmetry is near 1, Vzz's sign and axis say little."]}, "run_times": {"this_property": ["r²SCAN single point with electric field gradients (8 atoms, 3,388 k-points): 13 s on 16 vCPUs (AMD EPYC).", "r²SCAN single point with electric field gradients (8 atoms, 1,536 k-points): 22 s on 4 vCPUs (AMD EPYC).", "Together these used 4.9 vCPU-minutes."]}}